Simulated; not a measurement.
{"formula": "PbHg2TeO6", "space_group": "R-3", "property": "band gap", "method": {"name": "HSE06, without phonons or spin–orbit coupling, but for the values that name the coupling", "program": "dft", "known_error": "In our tests on 150 semiconductors to which it gave 1 to 4 eV, HSE06 missed the measured gap by 0.3 eV on average, and was up to about 1 eV too narrow in ionic ones."}, "notes": ["The change that spin–orbit coupling makes to the gap is from HSE06 made self-consistent with it.", "In our tests on 16 gaps under 4 eV, HSE06 with the coupling was 0.2 eV narrower than measured on average, and it can be 1 eV narrower in an ionic crystal.", "Coordinates of k are in the reciprocal axes of the conventional cell."], "values": {"band_gap_eV": 2.23, "gap_type": "indirect", "valence_top_at": "zone-boundary point k = (0, 0.5, 1)", "conduction_bottom_at": "zone-boundary point k = (0, 0, 1.5)", "least_direct_gap_eV": 2.83, "least_direct_gap_at": "zone-boundary point k = (0, 0, 1.5)", "band_gap_with_spin_orbit_eV": 2.16, "least_direct_gap_with_spin_orbit_eV": 2.76}, "structure": {"cell": {"a": 5.844, "c": 14.71}, "sites": [["Pb", "3a", 0, 0, 0], ["Hg", "6c", 0, 0, 0.2489], ["Te", "3b", 0, 0, 0.5], ["O", "18f", 0.0107, 0.2755, 0.5769]], "relaxed_in": "r²SCAN", "starting_structure": "a calculated one from the Alexandria database"}, "ground_state": {"method": "r²SCAN", "program": "dft", "energy_above_hull_meV_per_atom": 42, "band_gap_eV": 1.54, "band_gap_with_spin_orbit_eV": 1.48, "magnetic_order": "none"}, "run_times": {"this_property": ["HSE06 single point with band energies, 2 runs (10 atoms, bands at 2 k-points): 5 s (3×3×3 k-mesh) and 21 s (4×4×4 k-mesh) on 16 vCPUs.", "HSE06+SOC single point with band energies (10 atoms, 3×3×3 k-mesh, bands at 2 k-points): 52 s on 16 vCPUs (AMD EPYC).", "Together these used 21 vCPU-minutes."]}}